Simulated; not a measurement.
{"material": "amorphous Sn₇₁W₁₆Zn₁₃ oxide", "nominal_atomic_percent": {"O": 67.0, "Sn": 23.43, "W": 5.28, "Zn": 4.29}, "how_its_cells_were_made": "The learned potential PET-MAD-S 1.6 cooled 6 melts of about 99 atoms (starting temperature 3200 to 3600 K) at 70 to 79 K/ps, with its pressure corrected to DFT's, to 45% of their starting temperature, and then to 300 K in a few ps. VASP, in r²SCAN+rVV10 without spin, then relaxed each glass's atoms and volume at 0 K. Springs kept the hot anions from pairing. So fast a quench leaves more disorder than a real glass has, and the composition may really crystallise or unmix.", "cell": "Number 1 of 6. One cell's values scatter about the glass's.", "atoms_in_the_cell": {"O": 65, "Sn": 23, "W": 5, "Zn": 4}, "structure": {"method": "A learned potential's quench, last relaxed in r²SCAN+rVV10 by our DFT code.", "cubic_cell_side_angstrom": 10.857, "positions_angstrom": {"O": [[5.39, 2.56, 0.88], [6.14, 4.47, 3.36], [9.58, 0.88, 2.51], [4.74, 7.6, 6.38], [1.84, 3.81, 6.63], [7.22, 9.48, 6.64], [6.41, 9.38, 1.71], [3.14, 6.47, 4.38], [4.47, 10.1, 8.02], [0.2, 0.15, 7.2], [3.53, 9.15, 0.03], [2.36, 8.29, 8.21], [10.66, 0.91, 0.31], [8.85, 3.35, 3.11], [2.73, 3.72, 0.07], [7.97, 4.16, 0.7], [6.82, 1.32, 7.99], [1.56, 0.52, 2.51], [10.38, 5.32, 5.32], [9.96, 8.47, 6.01], [5.88, 0.09, 10.39], [9.22, 1.68, 8.93], [10.61, 8.27, 9.5], [10.39, 3.71, 10.36], [2.68, 1.16, 6.5], [1.89, 6.77, 0.17], [4.16, 5.19, 1.87], [5.68, 7.59, 3.89], [8.62, 0.98, 5.93], [8.52, 6.56, 3.04], [1.92, 4.4, 3.89], [8.83, 6.77, 10.76], [1.67, 10.43, 9.25], [8.45, 7.23, 8.06], [2.7, 5.24, 8.78], [0.47, 3.28, 1.84], [3.32, 8.76, 2.8], [7.92, 4.41, 8.37], [8.91, 9.99, 8.78], [9.23, 9.41, 0.78], [1.74, 6.49, 6.49], [4.4, 4.53, 5.86], [0.2, 1.97, 4.62], [6.77, 1.29, 3.3], [4.54, 0.38, 2.26], [4.53, 7.17, 9.35], [3.56, 2.61, 3.73], [5.12, 4.62, 10.33], [10.57, 9.41, 3.23], [2.31, 9.24, 5.61], [6.49, 6.61, 1.41], [7.96, 6.37, 5.57], [10.19, 3.39, 7.2], [4.3, 2.58, 8.66], [3.23, 1.08, 0.1], [5.28, 1.85, 5.92], [0.63, 7.03, 3.8], [7.99, 1.45, 0.53], [8.02, 8.9, 3.73], [8.0, 3.82, 5.83], [7.0, 8.55, 9.88], [4.96, 10.23, 5.03], [1.13, 9.49, 0.9], [10.43, 5.66, 8.49], [1.48, 2.3, 8.85]], "Sn": [[3.49, 5.73, 10.71], [8.0, 4.82, 4.08], [0.89, 4.14, 8.5], [3.66, 2.9, 6.76], [2.94, 10.26, 1.62], [9.22, 10.11, 6.77], [2.3, 10.19, 7.31], [6.4, 0.67, 1.42], [8.33, 2.5, 7.34], [8.95, 4.96, 10.01], [1.65, 8.49, 10.08], [3.81, 8.44, 4.63], [6.08, 4.59, 1.25], [9.1, 5.36, 6.94], [9.56, 2.62, 1.21], [1.48, 2.39, 3.22], [5.83, 0.06, 6.79], [0.15, 0.89, 9.23], [4.95, 1.16, 4.05], [9.69, 7.88, 4.17], [5.12, 9.16, 9.74], [4.09, 4.74, 3.86], [3.45, 6.73, 7.62]], "W": [[10.44, 10.32, 1.69], [3.99, 2.58, 10.45], [1.27, 5.78, 4.92], [6.88, 7.93, 2.62], [8.78, 8.15, 9.53]], "Zn": [[6.67, 7.68, 6.14], [7.7, 0.58, 9.63], [0.75, 2.04, 6.39], [9.11, 1.74, 4.21]]}}, "density": {"method": "The volume that VASP's r²SCAN+rVV10 gave after the learned potential's quench.", "known_error": "It was 4% from the measured density (root mean square) in 45 oxide glasses and dense films.", "g_per_cm3": 6.42}, "thermal_conductivity": {"method": "Calculated by the harmonic theory of Allen and Feldman, in r²SCAN+rVV10 without spin, by our plane-wave PAW DFT code. That relaxed the cell's atoms again at its volume, to 0.003 eV/Å, and found its force constants by perturbation theory, at 500 eV and Γ. They were interpolated to 4×4×4 wavevectors, with the long-ranged forces of the Born charges. A mode's diffusivity sums its couplings to the others by the heat flux, and we gave that sum's delta function a Gaussian's standard deviation of 1.1 meV, which is four spacings of the lower half of the modes. The modes have Bose–Einstein statistics, and the structure is frozen at every temperature. Anharmonicity, the long free paths of sound waves, any electrons' heat and a film's interfaces are left out.", "known_error": "It usually reads low, and it failed its check on films. For about 55 bulk oxide glasses at room temperature, it gave a median 0.8 of the measured value, and 0.65 to 1.1 for eight in ten. About a quarter of those were measured as diffusivities, which we multiplied by our own heat capacities. For 19 oxide and nitride films the median was 0.8 too, but that range was 0.5 to 1.6, and it predicted the changes between one laboratory's films no better than assuming none. In–Zn and In–Ga–Zn oxides read 0.45 to 0.75, and no oxide of Hf or Zr could be checked. Other temperatures are nearly unchecked, and the cold values can be much lower still, as Si₃N₄'s was at 100 K.", "at_300_k_w_per_m_k": 0.678, "along_x_y_and_z_at_300_k_w_per_m_k": [0.653, 0.713, 0.668], "by_temperature_w_per_m_k": {"100 K": 0.38, "150 K": 0.5, "200 K": 0.581, "250 K": 0.637, "300 K": 0.678, "400 K": 0.729, "500 K": 0.758, "600 K": 0.775}}, "dielectric_response": {"method": "Perturbation theory in r²SCAN+rVV10 by our DFT code, on a shifted 2×2×2 mesh, with the ions' part from the harmonic modes at Γ. One soft mode can dominate that part in a cell.", "known_error": "These weren't themselves checked against measurements. In 356 oxide cells both constants were a median 2% above those of a method in VASP, whose static constant erred by about 25% against measured oxides. That one was 1.6 to 1.8 times too high for five of nine films with much La or Zr, and only 0.4 to 0.6 of the four highest measured constants, those of Nb₂O₅, SrTa₂O₆, LaLuO₃ and a bismuth borate.", "electronic_dielectric_constant": 4.2, "static_dielectric_constant": 15.7, "mean_born_charges_e": {"O": -2.06, "Sn": 4.18, "W": 5.73, "Zn": 2.26}}, "run_times": ["r²SCAN+rVV10 relaxation, perturbation theory with a field and Allen–Feldman sums in our DFT code (97 atoms): 575 s on 16 vCPUs (AMD EPYC)."]}